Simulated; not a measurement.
{"formula": "Na6PbI8", "space_group": "Fm-3m", "property": "effective masses", "method": {"name": "r²SCAN+rVV10 without spin–orbit coupling or phonons, as the bare bands' conductivity masses, averaged over each edge's carriers at 300 K", "program": "The DFT code and BoltzTraP2 26.3.1", "known_error": "Without spin–orbit coupling, masses in compounds of Tl, Pb, Bi, Po or At can be far off, and in our tests on two lead chalcogenides were about four times the measured ones or more."}, "notes": ["The distance to the next band is the least at one k-point, among the states within 0.1 eV of the edge.", "Spin–orbit coupling on its heavy atoms can change the masses markedly.", "The remaining notes are on the crystal's structure and ground state.", "Without spin–orbit coupling, the gap in r²SCAN+rVV10 of a halide of Tl or Pb is typically about 10% too narrow.", "With spin–orbit coupling a gap in r²SCAN+rVV10 is usually too narrow, so it needn't be nearer the real one than the gap without."], "caution": "Some of these results are doubtful; see the notes after them.", "structure": {"cell": {"a": 12.799}, "sites": [["Na", "24d", 0, 0.25, 0.25], ["Pb", "4a", 0, 0, 0], ["I", "8c", 0.25, 0.25, 0.25], ["I", "24e", 0.2524, 0, 0]], "relaxed_in": "r²SCAN+rVV10", "starting_structure": "a calculated one from the Alexandria database"}, "values": {"electron_mass_mₑ": 0.53, "electron_density_of_states_mass_mₑ": 1.4, "effective_density_of_conduction_states_at_300_K_per_cm3": 4.2e+19, "conduction_bottom_at": "L", "distance_to_the_next_conduction_band_eV": 0.56, "hole_mass_mₑ": 1.8, "hole_density_of_states_mass_mₑ": 6.5, "effective_density_of_valence_states_at_300_K_per_cm3": 4.2e+20, "valence_top_at": "W", "distance_to_the_next_valence_band_eV": 0.44}, "ground_state": {"method": "r²SCAN+rVV10", "program": "dft", "energy_above_hull_meV_per_atom": 1, "magnetic_order": "none"}, "notes_on_the_results": {"notes": ["With spin–orbit coupling the conduction bottom is at Γ, so the electrons' masses may differ from these."]}, "run_times": {"this_property": ["r²SCAN+rVV10 single point with band energies (15 atoms, 16 k-points, bands at 10 k-points): 13 s on 4 vCPUs (AMD EPYC).", "r²SCAN+rVV10 single point with band energies, 4 runs (15 atoms, 16 k-points): from 17 s (bands at 73 k-points) to 74 s (bands at 320 k-points) on 16 vCPUs (Intel Xeon), summing to 3.0 min.", "BoltzTraP2, band interpolation and Boltzmann transport (15 atoms, 6 bands, 235 irreducible k-points): 4 s on 4 vCPUs (AMD EPYC).", "Together these used 49 vCPU-minutes."]}}